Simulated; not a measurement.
{"formula": "CaPd3P", "space_group": "P4/nmm", "property": "plasma frequency and Fermi velocity", "method": {"name": "r²SCAN", "program": "The DFT code and BoltzTraP2 26.3.1", "known_error": "In our tests on 28 metals, its plasma frequencies missed the measured ones by 13% in the median and were mostly too high, most of all in the magnets Fe and FeSn, at 1.7 and 2.6 times the measured."}, "notes": ["BoltzTraP2 interpolated the bands from 294 irreducible k-points. The sums over the Fermi surface are at 300 K, without spin–orbit coupling. The plasma frequency is Drude's, unscreened. All electrons are taken to have one mean free path λ, which isn't calculated. Correlations that make electrons heavier are left out."], "values": {"plasma_frequency_eV": 3.48, "rms_fermi_velocity_1e5_m_per_s": 4.27, "resistivity_times_mean_free_path_1e-16_ohm_m2": 18.9, "lowest_plasma_frequency_eV": 3.39, "highest_plasma_frequency_eV": 3.66, "resistivity_times_mean_free_path_along_best_axis_1e-16_ohm_m2": 15.4, "resistivity_times_mean_free_path_along_worst_axis_1e-16_ohm_m2": 21.3}, "structure": {"origin_choice": 2, "cell": {"a": 5.737, "c": 5.349}, "sites": [["Ca", "2a", 0.75, 0.25, 0], ["Pd", "2c", 0.25, 0.25, 0.1471], ["Pd", "4e", 0, 0, 0.5], ["P", "2c", 0.25, 0.25, 0.7273]], "relaxed_in": "r²SCAN", "starting_structure": "a calculated one, made by putting other elements into a structure from the Materials Project or the Crystallography Open Database and relaxing it with the learned potential PET-OMat"}, "ground_state": {"method": "r²SCAN", "program": "dft", "energy_above_hull_meV_per_atom": 0, "magnetic_order": "none"}, "notes_on_the_results": {"notes": ["The plasma frequency is 3.39 eV in the ab plane and 3.66 along c, with a root mean square of 3.48. On their own k-mesh, these sums have 0.45 states per eV and atom at the Fermi level.", "The resistivity times λ is 21.3 × 10⁻¹⁶ Ω m² in the ab plane and 15.4 along c, with a harmonic mean of 18.9."]}, "run_times": {"this_property": ["r²SCAN single point with band energies (10 atoms, 250 k-points, bands at 54 k-points): 17 s on 4 vCPUs (AMD EPYC).", "r²SCAN single point with band energies, 4 runs (10 atoms, 250 k-points): from 10 s (bands at 125 k-points) to 18 s (bands at 320 k-points) on 16 vCPUs (AMD EPYC), summing to 62 s.", "BoltzTraP2, band interpolation and Boltzmann transport, 3 runs (10 atoms, 6 bands): from 4 s (54 irreducible k-points) to 4 s (294 irreducible k-points) on 4 vCPUs (AMD EPYC), summing to 12 s.", "Together these used 18 vCPU-minutes."]}}